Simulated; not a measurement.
{"subject": "Diffusion of one N adatom on monolayer MoSe₂", "series": ["Adatoms on monolayer MoSe₂, in which the adatom changes", "N adatoms on free-standing monolayers, in which the monolayer changes"], "substrate": "The cell has Mo₁₆Se₃₂ and one adatom, in 13.22 × 13.22 Å at 60°, and is 18.8 Å high. The sheet is free-standing, with no atom held, and its unstrained r²SCAN+rVV10 lattice constant is 3.304 Å. The clean slab was relaxed in each semilocal method, also from one random shake, which found nothing lower by over 0.02 eV.", "method": {"r²SCAN+rVV10": "Plane-wave PAW in the DFT code, with a cutoff of 510 eV (the middle of a smooth one), 2 × 2 k-points centred on Γ, Gaussian smearing of 0.01 eV extrapolated to zero, and a dipole correction. Spin is collinear, with a free moment. Each site and saddle is converged to 0.03 eV/Å on DFT's own forces, and each saddle's DFT curvature along its path is negative or nearly zero, unless a doubt says otherwise. Forces had an SCF tolerance of 1e-6 eV an atom, which is looser than the default. Each energy had the default, and the program's search for lower electronic states.", "rev-vdW-DF2": "Converged in the same way at its own lattice constant (-0.0%), with a cutoff of 510 eV. Its points began at r²SCAN+rVV10's, and it had no search of its own for other sites or paths.", "PBEsol": "Converged in the same way at its own lattice constant (-1.1%), with a cutoff of 510 eV. Its points began at r²SCAN+rVV10's, and it had no search of its own for other sites or paths.", "HSE06+D3(BJ)": "Single points on r²SCAN+rVV10's structures, at 510 eV, with the search for lower electronic states. D3 has its published weights, under which its coefficients can jump along a path, so the barriers are HSE06's without it. Only each route's highest saddle was repeated.", "search": "The learned potential PET-MAD-S v1.6.0, corrected to this case's 41 r²SCAN+rVV10 points, proposed the structures. From 7 unlike places it found 3 sites and traced 2 paths between sites. Exchange with the surface's atoms isn't covered. Every energy here is DFT's, but which sites a saddle joins, and the stability of each point in other directions, rest on that corrected potential.", "left_out": "The energies have no zero-point or thermal part, and no spin–orbit coupling. The cell is neutral, and the surface has no defects but those named."}, "known_errors": ["Against 87 measured barriers on flat faces, mostly of metals, r²SCAN+rVV10's median error is 26% (0.08 eV), more often too high than too low, which misses our mark of 20%. Between cases that share an adatom or a substrate and differ by over 0.1 eV, it has the right order in 169 of 186 pairs, with a mean error of 47% of the mean difference. The measurements have errors too, and those of different laboratories sometimes differ severalfold. Only 9 of them aren't on metals (Ge(001), Si(001), TiO2(110), graphene), and there the median error is 31% (0.09 eV), or 26% in PBEsol.", "Against 26 measured adsorption energies of metal atoms, nearly all on metals, r²SCAN+rVV10's median error is 26% (0.53 eV; always guessing the measured median gives 15%), and it binds too strongly in 21. That misses our mark of 10%.", "A harder search from other starts, begun on another potential, was made for 10 random cases of this sort. It changed 1 of 8 barriers by over 0.03 eV (+0.03 eV), and 1 more had a value in only one of the searches. Rearranged structures are only met by chance, and it met one over 0.1 eV below the usual search's lowest in none of those cases. In one its lowest site was 0.4 eV (15%) higher.", "In 5 random cases on sheets, a wider cell changed barriers by a mean of 0.01 eV (2% of their mean size) and at most 0.02 eV, and adsorption energies by a mean of 0.03 eV (1% of their mean size) and at most 0.08 eV. In 1 case the larger cell gave no barrier."], "meanings": "An adsorption energy is from the clean slab and the free atom, and is negative where the atom binds. A barrier for hopping is the highest saddle on the lowest route that was found from the adatom's lowest site to a copy of it, less that site's energy. A structure counts as rearranged, and not as a site, if an atom of the slab has left its place, or if the adatom lies over 2 Å below where it would touch the slab from above (by covalent radii).", "doubts": ["Some of these results are doubtful; see the notes after them."], "energies_eV": {"barrier for hopping, in the easiest direction": {"r²SCAN+rVV10": 1.587, "rev-vdW-DF2": 1.614, "PBEsol": 1.534, "HSE06": 1.515}, "adsorption energy": {"r²SCAN+rVV10": -1.878, "rev-vdW-DF2": -2.413, "PBEsol": -2.601, "HSE06+D3(BJ)": -1.804}, "adsorption energy in the rearranged structure": {"r²SCAN+rVV10": -2.747}}, "agreement_between_methods": ["The barrier for hopping spans 0.099 eV among these 4 methods, or 6% of their mean size.", "The adsorption energy spans 0.797 eV among these 4 methods, or 37% of their mean size.", "They agree on the sign of each energy that more than one of them gives."], "routes_in_r²SCAN+rVV10": {"barrier for hopping, in the easiest direction": "Routes of this height span the whole plane. On the corrected potential one of them has 2 moves, of 2.7 and 2.6 Å, and advances by (1.6, -2.9) Å."}, "sites_and_saddles_in_r²SCAN+rVV10": {"lowest site": {"place": "a hexagon's centre", "nearest_neighbours_A": "3 Mo at 2.01", "height_over_the_clean_slab's_outermost_atom_A": -1.66, "most_displaced_atom_of_the_slab": "Se, by 0.11 Å", "adatom's_Bader_charge_e": -1.05, "adatom's_Hirshfeld_moment_muB": 0.54, "cell's_moment_muB": 1.0, "highest_filled_and_lowest_empty_level_at_the_sampled_k_points_from_the_vacuum_eV": {"r²SCAN+rVV10": [-5.12, -3.95], "HSE06+D3(BJ)": [-5.45, -3.71]}, "atoms_around_the_adatom_A": "N 0.00 0.00 0.00; Mo 0.00 -2.01 0.00; Mo 1.74 1.00 0.00; Mo -1.74 1.00 0.00; Se 1.74 -1.00 -1.69; Se 1.74 -1.00 1.69; Se -1.74 -1.00 -1.69; Se 0.00 2.01 -1.69; Se -1.74 -1.00 1.69; Se 0.00 2.01 1.69; Mo 3.35 -1.93 0.00; Mo -3.35 -1.93 0.00; Mo 0.00 3.87 0.00"}, "saddle of the hop": {"energy_over_the_lowest_site_eV": 1.587, "nearest_neighbours_A": "1 Se at 1.76, 1 Mo at 2.04", "height_over_the_clean_slab's_outermost_atom_A": 0.11, "most_displaced_atom_of_the_slab": "Se, by 0.75 Å", "adatom's_Bader_charge_e": -1.05, "adatom's_Hirshfeld_moment_muB": 0.46, "cell's_moment_muB": 1.0, "highest_filled_and_lowest_empty_level_at_the_sampled_k_points_from_the_vacuum_eV": {"r²SCAN+rVV10": [-4.79, -4.0], "HSE06+D3(BJ)": [-5.05, -3.78]}, "adatom's_rough_share_of_the_motion_along_the_path": 0.77, "atoms_around_the_adatom_A": "N 0.00 0.00 0.00; Se -0.71 -1.59 0.25; Mo -0.43 1.09 -1.68; Se 1.25 2.12 -0.13; Mo 1.10 -1.98 -1.62; Se -2.16 1.97 -0.09; Se 2.80 -0.92 -0.08; Se -0.54 -0.94 -3.21; Mo 2.82 1.01 -1.75; Mo -2.25 -2.01 -1.73; Se -3.86 -0.97 -0.09; Se 1.16 1.93 -3.44; Se 1.17 -3.94 -0.07"}, "other site 1": {"energy_over_the_lowest_site_eV": 1.464, "place": "0.2 Å from a bond's middle", "nearest_neighbours_A": "1 Se at 1.76, 1 Mo at 2.12", "height_over_the_clean_slab's_outermost_atom_A": 0.4, "most_displaced_atom_of_the_slab": "Se, by 0.67 Å", "adatom's_Bader_charge_e": -0.95, "adatom's_Hirshfeld_moment_muB": 0.53, "cell's_moment_muB": 1.0, "highest_filled_and_lowest_empty_level_at_the_sampled_k_points_from_the_vacuum_eV": {"r²SCAN+rVV10": [-5.38, -4.35]}, "atoms_around_the_adatom_A": "N 0.00 0.00 0.00; Se 1.53 0.88 -0.05; Mo -0.74 -0.43 -1.94; Se -0.71 -2.39 -0.39; Se -2.42 0.58 -0.39; Mo 2.75 -0.34 -2.00; Mo 1.08 2.55 -2.00; Se 2.68 -2.27 -0.38; Se -0.63 3.46 -0.38; Se 0.99 0.57 -3.52; Mo 1.02 -3.21 -2.03; Mo -2.27 2.49 -2.03"}, "rearranged structure": {"energy_over_the_lowest_site_eV": -0.869, "place": "beneath the surface", "nearest_neighbours_A": "1 Se at 1.84, 2 Mo at 2.12, 1 Mo at 2.14", "height_over_the_clean_slab's_outermost_atom_A": -2.67, "most_displaced_atom_of_the_slab": "Se, by 1.20 Å, with its neighbours 1 N at 1.84 Å", "adatom's_Bader_charge_e": -1.27, "adatom's_Hirshfeld_moment_muB": 0.05, "cell's_moment_muB": 1.0, "highest_filled_and_lowest_empty_level_at_the_sampled_k_points_from_the_vacuum_eV": {"r²SCAN+rVV10": [-5.39, -4.93]}, "atoms_around_the_adatom_A": "N 0.00 0.00 0.00; Se -0.09 -0.05 -1.84; Mo 1.55 -0.94 1.10; Mo -0.04 1.81 1.10; Mo -1.61 -0.93 1.06; Se -0.04 -0.02 2.84; Se 3.20 -0.03 -0.60; Se 1.57 2.78 -0.60; Se 1.59 -2.82 -0.60; Se -1.65 2.79 -0.60; Se -1.66 -2.84 -0.62; Se -3.29 -0.02 -0.62; Mo 3.25 1.88 1.05; Mo -0.03 -3.82 1.04; Mo -3.33 1.88 1.04"}}, "clean_surface": {"band_edges_on_a_Γ_centred_3x3_mesh_from_the_vacuum_eV": {"r²SCAN+rVV10": [-5.58, -4.01], "HSE06+D3(BJ)": [-5.72, -3.81]}, "the_same_at_the_k_points_of_the_adatom's_runs,_which_can_miss_the_edges": {"r²SCAN+rVV10": [-5.69, -3.86], "HSE06+D3(BJ)": [-5.86, -3.64]}}, "free_atom": {"moment_muB": {"r²SCAN+rVV10": 3.0, "rev-vdW-DF2": 3.0, "PBEsol": 3.0, "HSE06+D3(BJ)": 3.0}}, "notes_on_the_results": {"doubts": ["The search met a structure in which the atom has gone beneath the surface, or displaced or reacted with its atoms, and which is 0.87 eV lower in r²SCAN+rVV10. So any barriers are those of a metastable adatom, and the barrier to that structure, which wasn't calculated, may be lower.", "In r²SCAN+rVV10 a path between sites that is lower than the hop leads down into a rearranged structure, on the corrected potential. It wasn't counted as a hop, so the atom may well sink or react before it hops, and no rates are given."]}, "run_times": ["r²SCAN+rVV10 scan of a sheet's lattice constant in the DFT code (3 atoms): 17 s on 8 vCPUs (AMD EPYC).", "r²SCAN+rVV10 relaxation of a clean slab (48 atoms): 177 s on 16 vCPUs (AMD EPYC).", "search for sites and paths on the learned potential PET-MAD-S v1.6.0 (49 atoms): 109 s on 8 vCPUs (Intel Xeon).", "r²SCAN+rVV10 single points that steer the search in the DFT code, 7 runs (49 atoms): 17 to 32 s each on one H100.", "search for sites and paths on the learned potential PET-MAD-S v1.6.0, corrected to the DFT points so far, 3 runs (49 atoms): 127 to 687 s each on 8 vCPUs (AMD EPYC, Intel Xeon).", "r²SCAN+rVV10 points that settle a minimum, and its search for lower states, in the DFT code, 3 runs (49 atoms): 44 to 57 s each on one H100.", "r²SCAN+rVV10 points that settle a saddle, and its search for lower states, in the DFT code, 2 runs (49 atoms): 41 to 54 s each on one H100.", "r²SCAN+rVV10 single point of a clean slab, with the search for lower states, in the DFT code (48 atoms): 438 s on 16 vCPUs (AMD EPYC 9755).", "r²SCAN+rVV10 states of a free atom in the DFT code (1 atoms): 41 s on 8 vCPUs (AMD EPYC).", "r²SCAN+rVV10 single point of a clean slab, for its band edges, in the DFT code (48 atoms): 9 s on one H200.", "r²SCAN+rVV10 single points for the adatom's vibrations in the DFT code, 2 runs (49 atoms): 24 to 34 s each on one H100.", "rev-vdW-DF2 scan of a sheet's lattice constant in the DFT code (3 atoms): 22 s on 8 vCPUs (AMD EPYC).", "rev-vdW-DF2 relaxation of a clean slab, 2 runs (48 atoms): 13 to 74 s each on 16 vCPUs (AMD EPYC).", "rev-vdW-DF2 single point of a clean slab, with the search for lower states, in the DFT code (48 atoms): 53 s on 16 vCPUs (AMD EPYC).", "rev-vdW-DF2 states of a free atom in the DFT code (1 atoms): 34 s on 8 vCPUs (AMD EPYC).", "rev-vdW-DF2 points that settle a minimum, and its search for lower states, in the DFT code (49 atoms): 27 s on one H100.", "rev-vdW-DF2 points that settle a saddle, and its search for lower states, in the DFT code, 2 runs (49 atoms): 36 to 44 s each on one H100.", "PBEsol scan of a sheet's lattice constant in the DFT code (3 atoms): 14 s on 8 vCPUs (AMD EPYC).", "PBEsol relaxation of a clean slab, 2 runs (48 atoms): 9 to 67 s each on 16 vCPUs (AMD EPYC).", "PBEsol single point of a clean slab, with the search for lower states, in the DFT code (48 atoms): 95 s on 16 vCPUs (Intel Xeon).", "PBEsol states of a free atom in the DFT code (1 atoms): 15 s on 8 vCPUs (AMD EPYC).", "PBEsol points that settle a minimum, and its search for lower states, in the DFT code (49 atoms): 38 s on one H100.", "PBEsol points that settle a saddle, and its search for lower states, in the DFT code, 2 runs (49 atoms): 29 to 39 s each on one H100.", "HSE06+D3(BJ) single point of a clean slab, with the search for lower states, in the DFT code (48 atoms): 1,353 s on 32 vCPUs (Intel Xeon).", "HSE06+D3(BJ) states of a free atom in the DFT code (1 atoms): 25 s on 8 vCPUs (AMD EPYC).", "HSE06+D3(BJ) single point of a clean slab, for its band edges, in the DFT code (48 atoms): 15 s on one H200.", "HSE06+D3(BJ) single points, with the search for lower states, in the DFT code (49 atoms): 78 s on one H100."]}